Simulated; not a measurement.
{"formula": "Na2PHS4", "space_group": "Pmn2_1", "property": "spin–orbit splittings at the band edges", "method": {"name": "r²SCAN with spin–orbit coupling", "program": "dft", "known_error": "In our tests on 11 semiconductors with no atom heavier than tellurium, r²SCAN's split-off energies were typically 5% under the measured ones (in Carrier and Wei, arXiv:cond-mat/0403409), while its gaps are usually too narrow, and its spin splittings have had only one test against measurement (Sakano et al., arXiv:1205.3005)."}, "notes": ["The bands, and so the gap, were made self-consistent with spin–orbit coupling, with no atom moved.", "Coordinates of k are in the reciprocal axes of the conventional cell.", "The remaining notes are on the crystal's structure and ground state.", "The gap in r²SCAN+rVV10 is typically 20 to 30% too narrow, by our tests."], "caution": "The crystal's structure or ground state is in some doubt; see the notes after the results.", "structure": {"cell": {"a": 10.594, "b": 5.997, "c": 5.734}, "sites": [["Na", "4b", 0.252, 0.2552, 0], ["P", "2a", 0, 0.6192, 0.0591], ["H", "2a", 0, 0.3729, 0.4471], ["S", "2a", 0, 0.3041, 0.9448], ["S", "2a", 0, 0.5961, 0.437], ["S", "4b", 0.1674, 0.774, 0.9927]], "relaxed_in": "r²SCAN+rVV10", "starting_structure": "a calculated one from the Alexandria database"}, "values": {"r²SCAN_gap_without_the_coupling_eV": 2.55, "r²SCAN_gap_with_the_coupling_eV": 2.55, "valence_top_at": "zone-boundary point k = (0, 0.5, 0)", "conduction_bottom_at": "near k = (0, 0, 0.48)", "valence_spin_splitting_meV": 0, "valence_spin_splitting_coefficient_α_eV_Å": "under 0.05", "conduction_spin_splitting_meV": 0}, "ground_state": {"method": "r²SCAN+rVV10", "program": "dft", "energy_above_hull_meV_per_atom": 62, "magnetic_order": "none"}, "notes_on_the_results": {"notes": ["Without the coupling, neither edge is a threefold level that lies clear of the other bands, so no split-off energy is given.", "Spins at the valence edge: the band's two branches lie within 1 meV of each other. Near the zone-boundary point k = (0, 0.5, 0) they have no splitting that is linear in k, or one with a coefficient under 0.05 eV Å. The fit gives about 0.009, which is too small to be resolved here.", "Spins at the conduction edge: the band's two branches lie within 1 meV of each other. The edge lies 0.023 Å⁻¹ from the zone-boundary point k = (0, 0, 0.5), where time reversal makes them meet, and 5.5 meV lower than the band there. That is more than the splitting, so the edge has been moved by something else, and no linear coefficient describes it.", "The remaining notes are on the crystal's structure and ground state.", "The crystal's relaxation moved far from the starting structure."]}, "run_times": {"this_property": ["r²SCAN single point, 2 runs (16 atoms): 16 s (36 k-points) and 34 s (120 k-points) on 4 vCPUs (Intel Xeon).", "r²SCAN single point with band energies (16 atoms, 36 k-points, bands at 66 k-points): 12 s on 16 vCPUs (Intel Xeon).", "r²SCAN single point with band energies, 3 runs (16 atoms, 36 k-points): from 10 s (bands at 7 k-points) to 16 s (bands at 26 k-points) on 4 vCPUs (Intel Xeon), summing to 38 s.", "r²SCAN+SOC single point with band energies (16 atoms, 36 k-points, with a search for the band edges over many further k-points): 2.1 min on 16 vCPUs (Intel Xeon).", "Together these used 42 vCPU-minutes."]}}